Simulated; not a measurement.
{"formula": "BaCoIrAs2", "space_group": "I-4m2", "property": "orbital make-up of the electronic states", "method": {"name": "r²SCAN, with Löwdin's projections of the states", "program": "our DFT code", "known_error": "In our tests on 61 crystals, our DFT code and VASP agreed within 0.05 eV on a centre and 1 point on a share nine times in ten, but another choice of orbitals often changes a share by 10 to 60% of itself, and typically moves a centre by 0.1 eV, or by 0.3 for an early metal's d and 0.7 for a metal's p."}, "notes": ["Our DFT code projects the states on free atoms' orbitals, made orthogonal by Löwdin's method, and our own script averages over energy, so counts and shares are approximate.", "A shell's centre is the mean energy of the middle 80% of its filled states, over all its element's atoms, and its marks are the means around their 10% and 90% points. Its count includes its share of the bonds, so a formally empty shell has one too.", "Energies are from the Fermi level, and states are counted down to −12 eV, or −17 for Ba 5p, As 4s and As 4p. A shell may have gaps between its marks, so its centre is a mean and needn't be a level. Weight in a distant band can pull a mark far out, and the centre too.", "Densities of states are of both spins, and are converged to about 5%, except beside narrow peaks and in dips. Those at the Fermi level are averaged over about 0.1 eV, so beside a steep edge they take in its tail.", "The rest of the states lies in shells that aren't named, such as most elements' outer s, or in no orbital, as between the atoms. Most metals' empty p shells aren't projected on, so their neighbours' counts and shares take in part of that weight.", "The empty d shell of Ba is projected on for the shares, and not for the counts.", "The d shell of Ba is wide enough to take in part of the neighbours' states, so its weight at the Fermi level can be too high.", "These states are calculated without spin–orbit coupling, which would split Ba 5p and Ir 5d.", "The remaining notes are on the crystal's structure and ground state.", "r²SCAN puts the magnetic metals Cr, Fe and Co too low in energy beside many of their compounds, so one that has been made can seem unstable, most of all where that element is among its competing phases.", "r²SCAN can give a metal moments that are too large, or that the real one lacks, and can choose the wrong order."], "values": {"filled_shells": {"Ba 5p": {"electrons_per_atom": 6.0, "centre_eV": -14.14, "lower_mark_eV": -14.6, "upper_mark_eV": -13.2}, "Co 3d": {"electrons_per_atom": 7.9, "centre_eV": -2.11, "lower_mark_eV": -4.1, "upper_mark_eV": -0.7}, "Ir 5d": {"electrons_per_atom": 8.1, "centre_eV": -3.41, "lower_mark_eV": -5.6, "upper_mark_eV": -1.1}, "As 4s": {"electrons_per_atom": 1.7, "centre_eV": -11.93, "lower_mark_eV": -13.2, "upper_mark_eV": -7.1}, "As 4p": {"electrons_per_atom": 3.9, "centre_eV": -4.24, "lower_mark_eV": -6.2, "upper_mark_eV": -1.3}}, "states_at_the_fermi_level_per_eV_per_atom": 0.54, "mean_states_per_eV_per_atom_in_ranges_from_the_fermi_level": {"−1.5 to 0 eV": 0.73, "−0.3 to 0 eV": 0.6, "0 to 0.3 eV": 0.51, "0 to 1.5 eV": 0.64}, "shares_at_the_fermi_level_percent": {"Co 3d": 27, "As 4p": 24, "Ir 5d": 20, "Ba 5d": 19, "As 4s": 2, "the rest": 9}, "states_at_the_fermi_level_per_eV_per_atom_of_its_element": {"Ba 5d": 0.52, "Co 3d": 0.72, "Ir 5d": 0.53, "As 4s": 0.022, "As 4p": 0.32}}, "structure": {"cell": {"a": 4.088, "c": 12.569}, "sites": [["Ba", "2a", 0, 0, 0], ["Co", "2c", 0, 0.5, 0.25], ["Ir", "2d", 0, 0.5, 0.75], ["As", "4e", 0, 0, 0.3506]], "relaxed_in": "r²SCAN", "starting_structure": "a calculated one from the Alexandria database"}, "ground_state": {"method": "r²SCAN", "program": "our DFT code", "energy_above_hull_meV_per_atom": 22, "magnetic_order": "antiferromagnetic"}, "notes_on_the_results": {"notes": ["Within 1.5 eV of the Fermi level the density of states, per eV and atom and averaged over about 0.1 eV, is highest (1.30) at the lower end of that range. Within 1.5 eV of the Fermi level it is lowest (0.38) at −0.65 eV."]}, "run_times": {"this_property": ["Our DFT code, r²SCAN single point with density of states, 2 runs (10 atoms, 294 k-points, 2,028-point k-mesh for the density of states, spin-polarised): 2.8 to 3.5 min each on 16 vCPUs (AMD EPYC).", "Of these, the runs added for the analysis of the shells (methods run: r²SCAN) used 44 vCPU-minutes.", "Of these, the runs added for the analysis of the Fermi level (methods run: r²SCAN) used 56 vCPU-minutes.", "A calculation may also rest on runs that weren't added for it."]}}